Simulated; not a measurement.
{"formula": "Y2CrSbO7", "space_group": "Imma", "property": "effective masses", "method": {"name": "r²SCAN+U without spin–orbit coupling or phonons, as the bare bands' conductivity masses, averaged over each edge's carriers at 300 K", "program": "The DFT code and BoltzTraP2 26.3.1", "known_error": "We have no test on magnets, whose masses depend strongly on the functional and the U."}, "notes": ["A carrier's mass is the harmonic mean over directions.", "The distance to the next band is the least at one k-point, among the states within 0.1 eV of the edge.", "A density-of-states mass is that of one band with both spins which would hold as many carriers.", "The moments are held in their order, which a real crystal may have lost at 300 K. Another order, even of nearly the same energy, can halve or double a heavy mass.", "These masses can depend strongly on the U, and with the same U two codes differed by a quarter in one of our tests. Real carriers in such a crystal may hop as small polarons, which are left out.", "Coordinates of k are in the reciprocal axes of the conventional cell.", "The remaining notes are on the crystal's structure and ground state.", "In our tests on oxides, the gap in r²SCAN with a U missed measured ones by 0.5 eV on average, and was about as often too wide as too narrow.", "r²SCAN+U can choose the wrong magnetic order, or give one to a crystal that really has none."], "caution": "The crystal's structure or ground state is in some doubt; see the notes after the results.", "values": {"electron_mass_mₑ": 0.7, "electron_masses_by_direction_mₑ": {"along b": 0.6, "along c": 0.63, "along a": 0.95}, "electron_density_of_states_mass_mₑ": 0.48, "effective_density_of_conduction_states_at_300_K_per_cm3": 8.4e+18, "conduction_bottom_at": "Γ", "distance_to_the_next_conduction_band_of_its_spin_eV": 0.52, "distance_to_the_conduction_bottom_of_the_other_spin_eV": 0.04, "hole_mass_mₑ": 2.0, "hole_masses_by_direction_mₑ": {"along a": 1.4, "along c": 2.0, "along b": 3.4}, "hole_density_of_states_mass_mₑ": 1.3, "effective_density_of_valence_states_at_300_K_per_cm3": 3.6e+19, "valence_top_at": "zone-boundary point k = (0, 0, 1)", "distance_to_the_next_valence_band_of_its_spin_eV": 0.49, "distance_to_the_valence_top_of_the_other_spin_eV": 1.44}, "structure": {"cell": {"a": 7.186, "b": 7.253, "c": 10.154}, "sites": [["Y", "4a", 0, 0, 0], ["Y", "4c", 0.25, 0.25, 0.25], ["Cr", "4d", 0.25, 0.25, 0.75], ["Sb", "4b", 0, 0, 0.5], ["O", "4e", 0, 0.25, 0.1277], ["O", "4e", 0, 0.25, 0.4197], ["O", "4e", 0, 0.25, 0.8387], ["O", "16j", 0.2039, 0.0387, 0.6261]], "relaxed_in": "r²SCAN+U (U = 1 eV on Cr)", "starting_structure": "a calculated one from the Materials Project"}, "ground_state": {"method": "r²SCAN+U", "program": "dft", "energy_above_hull_meV_per_atom": 0, "magnetic_order": "ferromagnetic", "kind_of_order_is_decided_in_this_method": false}, "notes_on_the_results": {"notes": ["The remaining notes are on the crystal's structure and ground state.", "The magnetic order is undecided, since the lowest states are too close to rank with confidence.", "The gap depends on the order: in r²SCAN+U and on the same k-points, another state, with opposed spins and no net moment, has a gap that is 0.12 eV wider."]}, "run_times": {"this_property": ["r²SCAN+U single point with band energies, 5 runs (22 atoms, 192 k-points, spin-polarised): from 22 s (bands at 38 k-points) to 64 s (bands at 320 k-points) on 16 vCPUs (AMD EPYC), summing to 3.5 min.", "BoltzTraP2, band interpolation and Boltzmann transport (22 atoms, 4 bands, 342 irreducible k-points): 5 s on 4 vCPUs (Intel Xeon).", "Together these used 56 vCPU-minutes."]}}